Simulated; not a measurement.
{"formula": "Sr2Pd6GaAs", "space_group": "R-3m", "property": "orbital make-up of the electronic states", "method": {"name": "r²SCAN, with Löwdin's projections of the states", "program": "our DFT code", "known_error": "In our tests on 61 crystals, our DFT code and VASP agreed within 0.05 eV on a centre and 1 point on a share nine times in ten, but another choice of orbitals often changes a share by 10 to 60% of itself, and typically moves a centre by 0.1 eV, or by 0.3 for an early metal's d and 0.7 for a metal's p."}, "notes": ["Our DFT code projects the states on free atoms' orbitals, made orthogonal by Löwdin's method, and our own script averages over energy, so counts and shares are approximate.", "A shell's centre is the mean energy of the middle 80% of its filled states, over all its element's atoms, and its marks are the means around their 10% and 90% points. Its count includes its share of the bonds, so a formally empty shell has one too.", "Energies are from the Fermi level, and states are counted down to −12 eV, or −17 for Ga 4s, Ga 4p, As 4s and As 4p. A shell may have gaps between its marks, so its centre is a mean and needn't be a level. Weight in a distant band can pull a mark far out, and the centre too.", "Densities of states are of both spins, and are converged to about 5%, except beside narrow peaks and in dips. Those at the Fermi level are averaged over about 0.1 eV, so beside a steep edge they take in its tail.", "The rest of the states lies in shells that aren't named, such as most elements' outer s, or in no orbital, as between the atoms. Most metals' empty p shells aren't projected on, so their neighbours' counts and shares take in part of that weight.", "The empty d shell of Sr is projected on for the shares, and not for the counts.", "The d shell of Sr is wide enough to take in part of the neighbours' states, so its weight at the Fermi level can be too high."], "caution": "Some of these results are doubtful; see the notes after them.", "values": {"filled_shells": {"Pd 4d": {"electrons_per_atom": 9.4, "centre_eV": -2.56, "lower_mark_eV": -4.1, "upper_mark_eV": -1.2}, "Ga 4s": {"electrons_per_atom": 1.2, "centre_eV": -6.84, "lower_mark_eV": -7.6, "upper_mark_eV": -3.0}, "Ga 4p": {"electrons_per_atom": 2.3, "centre_eV": -2.56, "lower_mark_eV": -4.7, "upper_mark_eV": -0.5}, "As 4s": {"electrons_per_atom": 1.5, "centre_eV": -12.05, "lower_mark_eV": -12.2, "upper_mark_eV": -7.6}, "As 4p": {"electrons_per_atom": 3.8, "centre_eV": -3.81, "lower_mark_eV": -5.8, "upper_mark_eV": -0.4}}, "states_at_the_fermi_level_per_eV_per_atom": 0.11, "mean_states_per_eV_per_atom_in_ranges_from_the_fermi_level": {"−1.5 to 0 eV": 0.82, "−0.3 to 0 eV": 0.66, "0 to 0.3 eV": 0.056, "0 to 1.5 eV": 0.3}, "shares_at_the_fermi_level_percent": {"Pd 4d": 57, "As 4p": 16, "Sr 4d": 9, "Ga 4p": 4, "the rest": 14}, "states_at_the_fermi_level_per_eV_per_atom_of_its_element": {"Sr 4d": 0.048, "Pd 4d": 0.11, "Ga 4s": 0.002, "Ga 4p": 0.043, "As 4s": 0.001, "As 4p": 0.18}}, "structure": {"cell": {"a": 6.611, "c": 16.748}, "sites": [["Sr", "6c", 0, 0, 0.2809], ["Pd", "18h", 0.1375, 0.8625, 0.1135], ["Ga", "3a", 0, 0, 0], ["As", "3b", 0, 0, 0.5]], "relaxed_in": "r²SCAN", "starting_structure": "a calculated one from the Alexandria database"}, "ground_state": {"method": "r²SCAN", "program": "our DFT code", "energy_above_hull_meV_per_atom": 68, "magnetic_order": "none"}, "notes_on_the_results": {"notes": ["Averaged over about 0.1 eV, the curve that gives the ranges' means has 0.353 at its own Fermi level, so the figures at the Fermi level depend much on how the states are smeared and sampled.", "Within 1.5 eV of the Fermi level the density of states, per eV and atom and averaged over about 0.1 eV, is highest (2.25) at the lower end of that range. Within 1.5 eV of the Fermi level it is lowest (0.051) at +0.15 eV.", "The remaining notes are on the crystal's structure and ground state.", "The ground state's bands, in r²SCAN, touch or overlap only slightly, and that functional can close a real gap."]}, "run_times": {"this_property": ["Our DFT code, r²SCAN single point with density of states, 2 runs (10 atoms, 7×7×7 k-mesh, 12×12×12 k-mesh for the density of states): 21 to 33 s each on 16 vCPUs.", "Of these, the runs added for the analysis of the shells (methods run: r²SCAN) used 5.6 vCPU-minutes.", "Of these, the runs added for the analysis of the Fermi level (methods run: r²SCAN) used 8.8 vCPU-minutes.", "A calculation may also rest on runs that weren't added for it."]}}